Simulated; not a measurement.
{"formula": "Co7(HPO4)4(PO4)2", "space_group": "P-1", "property": "electric field gradients and quadrupole couplings", "method": {"name": "r²SCAN+U (U = 2.3 eV on Co)", "program": "dft", "known_error": "In our tests on 74 crystals, none a known magnet or with a U, 83 quadrupole couplings lay typically 10% from the measured ones, but small ones can be far off, and in four salts with nearly degenerate d orbitals Fe's Mössbauer splittings were mostly 1.6 to 3 times too large."}, "notes": ["The gradients are for atoms at rest. Vzz is the tensor's principal value of largest size. A coupling is the size of eQVzz/h, for the isotope's tabulated quadrupole moment Q (Stone, IAEA, INDC(NDS)-0833, 2021). A site's number counts its element's sites in the structure's order.", "The gradients are those of the magnetic state, whose order, uneven filling of the orbitals or slight distortion can give a site a gradient or an asymmetry that the structure's symmetry forbids. Where it makes a site's atoms differ, the largest is given. An NQR line leaves out the hyperfine field of that order, which would split it.", "Our tests had no ²H. Where water or a CH₃, NH₃ or NH₄ group turns, a measured coupling is an average, and can be far smaller.", "The remaining notes are on the crystal's structure and ground state.", "In our tests on oxides, the gap in r²SCAN with a U missed measured ones by 0.5 eV on average, and was about as often too wide as too narrow.", "r²SCAN+U can choose the wrong magnetic order, or give one to a crystal that really has none."], "caution": "Some of these results are doubtful; see the notes after them.", "structure": {"cell": {"a": 6.472, "b": 7.876, "c": 9.513, "alpha": 104.54, "beta": 109.31, "gamma": 101.13}, "sites": [["Co", "1a", 0, 0, 0], ["Co", "2i", 0.0522, 0.7128, 0.5136], ["Co", "2i", 0.2881, 0.8135, 0.2862], ["Co", "2i", 0.3867, 0.4594, 0.1098], ["H", "2i", 0.1789, 0.8742, 0.8089], ["H", "2i", 0.371, 0.4201, 0.5619], ["P", "2i", 0.0843, 0.5799, 0.827], ["P", "2i", 0.2262, 0.1445, 0.7794], ["P", "2i", 0.4115, 0.2316, 0.3722], ["O", "2i", 0.0158, 0.1701, 0.6635], ["O", "2i", 0.0522, 0.5435, 0.653], ["O", "2i", 0.1075, 0.7835, 0.9038], ["O", "2i", 0.1264, 0.543, 0.1658], ["O", "2i", 0.207, 0.9323, 0.727], ["O", "2i", 0.2249, 0.1868, 0.9466], ["O", "2i", 0.2585, 0.0509, 0.2388], ["O", "2i", 0.274, 0.2961, 0.4768], ["O", "2i", 0.3025, 0.5355, 0.9119], ["O", "2i", 0.3794, 0.7966, 0.5109], ["O", "2i", 0.4492, 0.2435, 0.7732], ["O", "2i", 0.4795, 0.3855, 0.3121]], "relaxed_in": "r²SCAN+U (U = 2.3 eV on Co)", "starting_structure": "a measured one from the Crystallography Open Database"}, "values": {"sites": {"Co1": {"Vzz_1e21_V_per_m2": 8.88, "asymmetry": 0.08, "Vzz_axis": "at 59° to its shortest bond (to O)", "isotope": "59Co", "quadrupole_coupling_size_MHz": 90.2, "highest_NQR_line_MHz": 19.3}, "Co2": {"Vzz_1e21_V_per_m2": 9.26, "asymmetry": 0.5, "Vzz_axis": "at 58° to its shortest bond (to O)", "isotope": "59Co", "quadrupole_coupling_size_MHz": 94.0, "highest_NQR_line_MHz": 19.6}, "Co3": {"Vzz_1e21_V_per_m2": -6.29, "asymmetry": 0.49, "Vzz_axis": "at 87° to its shortest bond (to O)", "isotope": "59Co", "quadrupole_coupling_size_MHz": 63.9, "highest_NQR_line_MHz": 13.4}, "Co4": {"Vzz_1e21_V_per_m2": 9.75, "asymmetry": 0.16, "Vzz_axis": "at 64° to its shortest bond (to O)", "isotope": "59Co", "quadrupole_coupling_size_MHz": 99.0, "highest_NQR_line_MHz": 21.2}, "H1": {"Vzz_1e21_V_per_m2": 1.59, "asymmetry": 0.33, "isotope": "2H", "quadrupole_coupling_size_MHz": 0.11, "highest_NQR_line_MHz": 0.091}, "H2": {"Vzz_1e21_V_per_m2": 2.23, "asymmetry": 0.18, "isotope": "2H", "quadrupole_coupling_size_MHz": 0.154, "highest_NQR_line_MHz": 0.123}, "P1": {"Vzz_1e21_V_per_m2": -0.72, "asymmetry": 0.39}, "P2": {"Vzz_1e21_V_per_m2": 3.51, "asymmetry": 0.06}, "P3": {"Vzz_1e21_V_per_m2": 3.47, "asymmetry": 0.26}, "O1": {"Vzz_1e21_V_per_m2": 9.48, "asymmetry": 0.44, "isotope": "17O", "quadrupole_coupling_size_MHz": 5.87, "highest_NQR_line_MHz": 1.7}, "O2": {"Vzz_1e21_V_per_m2": 9.11, "asymmetry": 0.71, "isotope": "17O", "quadrupole_coupling_size_MHz": 5.64, "highest_NQR_line_MHz": 1.57}, "O3": {"Vzz_1e21_V_per_m2": 9.65, "asymmetry": 0.47, "isotope": "17O", "quadrupole_coupling_size_MHz": 5.97, "highest_NQR_line_MHz": 1.72}, "O4": {"Vzz_1e21_V_per_m2": 9.19, "asymmetry": 0.66, "isotope": "17O", "quadrupole_coupling_size_MHz": 5.69, "highest_NQR_line_MHz": 1.59}, "O5": {"Vzz_1e21_V_per_m2": -10.5, "asymmetry": 0.89, "isotope": "17O", "quadrupole_coupling_size_MHz": 6.47, "highest_NQR_line_MHz": 1.74}, "O6": {"Vzz_1e21_V_per_m2": 9.19, "asymmetry": 0.67, "isotope": "17O", "quadrupole_coupling_size_MHz": 5.69, "highest_NQR_line_MHz": 1.59}, "O7": {"Vzz_1e21_V_per_m2": 8.88, "asymmetry": 0.72, "isotope": "17O", "quadrupole_coupling_size_MHz": 5.5, "highest_NQR_line_MHz": 1.52}, "O8": {"Vzz_1e21_V_per_m2": -12.8, "asymmetry": 0.75, "isotope": "17O", "quadrupole_coupling_size_MHz": 7.89, "highest_NQR_line_MHz": 2.17}, "O9": {"Vzz_1e21_V_per_m2": 9.72, "asymmetry": 0.52, "isotope": "17O", "quadrupole_coupling_size_MHz": 6.02, "highest_NQR_line_MHz": 1.72}, "O10": {"Vzz_1e21_V_per_m2": 9.09, "asymmetry": 0.48, "isotope": "17O", "quadrupole_coupling_size_MHz": 5.63, "highest_NQR_line_MHz": 1.62}, "O11": {"Vzz_1e21_V_per_m2": 10.0, "asymmetry": 0.54, "isotope": "17O", "quadrupole_coupling_size_MHz": 6.22, "highest_NQR_line_MHz": 1.77}, "O12": {"Vzz_1e21_V_per_m2": 9.4, "asymmetry": 0.51, "isotope": "17O", "quadrupole_coupling_size_MHz": 5.82, "highest_NQR_line_MHz": 1.67}}}, "ground_state": {"method": "r²SCAN+U", "program": "dft", "energy_above_hull_meV_per_atom": 0, "magnetic_order": "antiferromagnetic"}, "notes_on_the_results": {"notes": ["By Löwdin's projections, Co1's d orbitals hold 7.19 electrons, and dxy + dx²−y² − (dxz + dyz)/2 − dz² is +0.30, with z along the axis of Vzz; Co2's d orbitals hold 7.20 electrons, and dxy + dx²−y² − (dxz + dyz)/2 − dz² is +0.27, with z along the axis of Vzz; Co4's d orbitals hold 7.20 electrons, and dxy + dx²−y² − (dxz + dyz)/2 − dz² is +0.33, with z along the axis of Vzz. These counts move charge from anions to cations, so they compare only between sites with like neighbours, and to about 0.03 electron. A positive imbalance makes Vzz more positive, but uneven p orbitals, which aren't counted, often outweigh it.", "Where the asymmetry is near 1, Vzz's sign and axis say little.", "The remaining notes are on the crystal's structure and ground state.", "The electrons with a U may settle in several states, and this is the lowest that a search found in this cell."]}, "run_times": {"this_property": ["r²SCAN+U single point with electric field gradients (82 atoms, 48 k-points, spin-polarised): 12 min on 16 vCPUs (AMD EPYC).", "r²SCAN+U single point (82 atoms, 48 k-points, spin-polarised): 11 min on 16 vCPUs (AMD EPYC).", "Together these used 6.2 vCPU-hours."]}}